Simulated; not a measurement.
{"step": "Hf(CpH)(NH2)* → Hf(CpH)* + NH2*", "abbreviations": {"CpH": "cyclopentadiene, C5H6"}, "face": "HfN(100)", "about": "Part of a network of reactions for the thermal atomic layer deposition of HfN on itself. The slab was cut from the crystal at rev-vdW-DF2's lattice (a = 4.529 Å), and is 6.9 Å thick, with its lowest 50% of atoms held and Hf and N outermost. In rev-vdW-DF2 it had the lowest surface energy of 6 endings with the film's own formula, of 6 low-index faces that aren't polar, each in its smallest cell. In rev-vdW-DF2's tests of this slab with Cl, CO and an adatom, a finer k-mesh than the energies' moved an energy of adsorption by up to 0.02 eV (1.1%), a wider cell (where the site was the same) by 0.01 eV (0.6%), and more held layers by 0.07 eV (3.0%), where the percentages are of those energies' mean size. Its low work function can bring the program's warning of density in the vacuum, but 7.5 Å more vacuum moved the energies of NH₃, NH₂ and Br by at most 0.001 eV (0.1% of their binding). Vibrations are taken on a rigid slab, so by the reduced mass the stretch of a bond to one of its N, other than H's, can be a quarter or more too low.", "method": "Plane-wave PAW DFT in our DFT code. rev-vdW-DF2 made the structures and vibrations, from starts that learned potentials proposed, and r²SCAN+rVV10, optB88-vdW and RPBE are single points on those structures. optB88-vdW is close kin to rev-vdW-DF2, so their agreement shows little, and RPBE has no dispersion, so it binds large fragments too weakly. A star marks what is adsorbed. Each fragment is alone in its cell on a clean face, where a film that grows is crowded and rough. Energies are electronic, with no zero-point energy unless they say so. The slab is Hf40N40, with its lowest 40 atoms held, in a cell of 1.03 nm² by 25 Å, with a dipole correction. Its k-mesh is 2×2 shifted for structures and 3×3 for energies, which are extrapolated from a Gaussian smearing of 0.2 eV. Each energy had a search for lower electronic states. rev-vdW-DF2's also tested for a magnet, and the other methods have spin only where it found one. Wavenumbers are with the slab held still, so by the reduced mass the stretch of a bond to one of its atoms is too low, by up to about half where that atom is much the lighter. Reactants and products are each at their lowest found, and apart, from runs that aren't among those timed here. Atoms count as bonded within 1.22 times the sum of their covalent radii plus 0.1 Å, and hollows of different stacking aren't told apart.", "search": "The learned potential PET-MAD began 18 scans and 40 guesses with the bonds half made, and refined the lowest, which it also tried at 24 other places. Another learned potential climbed from 32 copies of the lowest tops. DFT tried 2 of the lowest paths, and a lower one may exist. Moves between sites and conformers are taken to be faster than the step. One calculator jumped between all these structures, which is the likely cause of any warning on its trajectory's energy.", "known_errors": ["Against 15 barriers of small molecules on Ru, Rh, Ir and NiAl, derived from measurements (three are those of functionals that match molecular beams, one of them RPBE), the mean absolute error was 0.41 eV (46% of the mean size) in rev-vdW-DF2, 0.50 (55%) in r²SCAN+rVV10, 0.35 (39%) in optB88-vdW and 0.16 (18%) in RPBE. On average rev-vdW-DF2 put the 7 from the gas 0.56 eV (77%) too low, the 5 splittings on the surface 0.29 eV (31%) too low and the 3 recombinations 0.28 eV (22%) too high. In rev-vdW-DF2, 29 differences between them of over 0.2 eV (0.87 on average) were 58% off, and 86% had the right sign. So rev-vdW-DF2 missed our pass mark (0.2 eV and 25%, with differences under 50% off and 85% right in sign). RPBE met it. Trends between faces are barely tested. No measured case had a halogen, a precursor or a large ligand, or was on Mo or a silicide.", "In all 26 whole reactions that were checked against tabulated enthalpies (of metal halides, carbonyls and RuO₄), all four methods put the way from the gaseous precursor to the film too far uphill, by a mean 1.6 to 1.9 eV a molecule (47% to 57% of the mean size). Their spread doesn't show this error, and how it's shared among the steps is unknown.", "A random 162 steps were searched again on PET-MAD alone, about three times as hard and from another seed. In rev-vdW-DF2 its top was over 0.1 eV lower (about 14% of a typical barrier) in 24, and that much higher in 11. Only 10 of the lower ones were converged saddles that lead to the products, and those were at most 0.5 eV lower.", "As a test of the program alone, VASP made r²SCAN+rVV10 single points on the same structures for 1099 steps of smaller fragments without spin. Its barriers differed from our DFT code's by a mean 0.004 eV (0.6% of their mean size), and by at most 0.03."], "outcome": "The top is a saddle that was converged on DFT's forces, with a negative curvature along its mode. DFT relaxations from its two sides gave the structures before and after it. Those could stop at 0.05 eV/Å, so either may be a shelf and no true minimum.", "top_above_the_reactants_eV": {"rev-vdW-DF2": 1.21, "r²SCAN+rVV10": 1.3, "optB88-vdW": 1.2, "RPBE": 1.2, "range": "0.10 eV, 8% of their mean size (0.10 eV without RPBE)"}, "reaction_energy_eV": {"rev-vdW-DF2": 1.05, "r²SCAN+rVV10": 1.09, "optB88-vdW": 1.04, "RPBE": 1.03, "range": "0.06 eV, 6% of their mean size (0.05 eV without RPBE)", "signs": "agree"}, "rates": {"about": "By transition-state theory, at kT/h over the highest in free energy of the top and the two sides, with no tunnelling, diffusion or count of equivalent paths. Where two fragments meet, a constant is per site, and is to be multiplied by both coverages. The adsorbate's atoms vibrate harmonically on a rigid slab, with imaginary modes and those under 50 cm⁻¹ raised to that, which understates the entropy of what is loosely bound.", "°C": [200, 300, 400], "forward": {"rev-vdW-DF2_zero_point_change_to_the_top_eV": -0.01, "rev-vdW-DF2_prefactor_over_the_top_at_300_°C_per_s": "5.1e+12", "log10_rate_constant_per_s": {"rev-vdW-DF2": [-0.1, 2.1, 3.7], "r²SCAN+rVV10": [-1.1, 1.4, 3.1], "optB88-vdW": [-0.1, 2.2, 3.8], "RPBE": [0.0, 2.2, 3.8], "range": [1.1, 0.8, 0.7], "range_without_RPBE": [1.0, 0.8, 0.7]}}, "backward": {"rev-vdW-DF2_zero_point_change_to_the_top_eV": -0.02, "rev-vdW-DF2_prefactor_over_the_top_at_300_°C_per_s": "4.4e+12", "log10_rate_constant_per_s": {"rev-vdW-DF2": [11.1, 11.4, 11.6], "r²SCAN+rVV10": [10.6, 11.0, 11.2], "optB88-vdW": [11.1, 11.4, 11.6], "RPBE": [11.0, 11.3, 11.5], "range": [0.5, 0.4, 0.4], "range_without_RPBE": [0.5, 0.4, 0.4]}}}, "in_rev-vdW-DF2": {"apart": {"Hf(CpH)(NH2)*": "Hf to 4 Hf and 1 N; C to 1 Hf; N to 1 Hf", "Hf(CpH)*": "Hf to 4 Hf and 1 N; C to 1 Hf", "NH2*": "N to 2 Hf"}, "along_the_path": {"before": {"eV_against_the_top_on_the_structures_mesh": -1.2, "parting_Hf1–N13_Å": 2.18, "bonded": "Hf to 4 Hf and 1 N; C to 1 Hf; N to 1 Hf"}, "top": {"eV_against_the_top_on_the_structures_mesh": 0.0, "parting_Hf1–N13_Å": 3.16, "bonded": "Hf to 4 Hf and 1 N; C to 1 Hf; N to 2 Hf"}, "after": {"eV_against_the_top_on_the_structures_mesh": -0.16, "parting_Hf1–N13_Å": 3.84, "bonded": "Hf to 4 Hf and 1 N; C to 1 Hf; N to 2 Hf"}}, "at_the_top": {"bonds_to_the_slab_Å": {"Hf1–N(s)": [2.13], "Hf1–Hf(s)": [3.08, 3.12, 3.13, 3.17], "C6–Hf(s)": [2.51], "N13–Hf(s)": [2.26, 2.73]}, "own_bonds_Å": {"Hf1–C2": 2.5, "Hf1–C4": 2.35, "C2–C4": 1.41, "Hf1–C6": 2.3, "C4–C6": 1.51, "Hf1–C8": 2.82, "C6–C8": 1.54, "Hf1–C11": 2.48, "C2–C11": 1.41, "C8–C11": 1.53}, "bader_charge_e": -0.62, "bader_charges_e": {"Hf1": 1.15, "C2": -0.13, "C4": -0.24, "C6": -0.48, "C8": 0.03, "C11": -0.27, "N13": -1.3}, "work_function_eV": {"clean": 2.87, "with_it": 3.29}, "d_band_centre_of_the_bonded_atoms_when_clean_eV": 1.44, "largest_move_of_a_slab_atom_Å": 0.19, "wavenumbers_cm-1": "176i 49 71 74 94 132 141 198 228 259 318 395 413 526 527 617 618 676 686 709 787 846 874 885 934 964 993 1043 1047 1102 1120 1222 1250 1362 1396 1425 1478 2760 2893 2924 3073 3111 3139 3308 3406", "structure_Å": "Hf1 0.00 0.00 2.08; C2 -0.03 -0.94 4.40; H3 0.69 -0.56 5.13; C4 0.28 -1.91 3.42; H5 1.16 -2.54 3.39; C6 -0.93 -2.05 2.54; H7 -1.12 -3.09 2.19; C8 -2.08 -1.41 3.35; H9 -2.86 -0.97 2.70; H10 -2.58 -2.15 4.02; C11 -1.30 -0.38 4.16; H12 -1.78 0.34 4.82; N13 0.60 3.10 1.93; H14 -0.29 2.96 2.43; H15 1.31 3.37 2.62; Hf(s) 1.11 2.05 -0.01; Hf(s) 2.14 -1.03 -0.02; Hf(s) -2.04 1.00 -0.06; Hf(s) -0.95 -2.10 0.03; N(s) 0.06 -0.01 -0.05; Hf(s) 0.10 4.94 -0.03"}}, "run_times": ["a search for a fragment's poses with the learned potential PET-MAD (95 atoms): 562 s on 16 vCPUs (AMD EPYC).", "a search for a step's saddles with the learned potential PET-MAD (95 atoms): 1,053 s on 16 vCPUs (AMD EPYC).", "rev-vdW-DF2 search for a saddle and its ends in our DFT code, with the learned potential PET-MAD choosing the steps (95 atoms): 1,322 s on 16 vCPUs (Intel Xeon).", "rev-vdW-DF2 relaxation of a slab in our DFT code (80 atoms): 41 s on 16 vCPUs (AMD EPYC).", "rev-vdW-DF2 single point on a slab in our DFT code, with a search for lower electronic states, 3 runs (80 to 95 atoms): 50 to 641 s each on 16 vCPUs (AMD EPYC, Intel Xeon).", "r²SCAN+rVV10 single point on a slab in our DFT code, with a search for lower electronic states, 2 runs (80 to 95 atoms): 185 to 195 s each on 16 vCPUs (AMD EPYC).", "optB88-vdW single point on a slab in our DFT code, with a search for lower electronic states, 2 runs (80 to 95 atoms): 68 to 267 s each on 16 vCPUs (AMD EPYC, Intel Xeon).", "RPBE single point on a slab in our DFT code, with a search for lower electronic states, 2 runs (80 to 95 atoms): 60 to 65 s each on 16 vCPUs (AMD EPYC).", "searches for saddles and their ends with a learned potential, and not DFT (95 atoms): 15 s on one shared H100.", "rev-vdW-DF2 force constants of an adsorbate by finite differences in our DFT code, 3 runs (95 atoms): 1,063 to 2,129 s each on 16 vCPUs (Intel Xeon)."]}